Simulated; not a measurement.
{"step": "CH3CHCH* → CH2CHCH* + H*", "face": "Mo₅Si₃(110)", "about": "Part of a network of reactions for the thermal atomic layer deposition of Mo5Si3 on itself. The slab was cut from the crystal at rev-vdW-DF2's lattice (a = 9.661, c = 4.905 Å), and is 6.8 Å thick, with its lowest 39% of atoms held and Si outermost. In rev-vdW-DF2 it had the lowest surface energy of 18 endings of 3 low-index faces that aren't polar, each in its smallest cell, at chemical potentials midway between those of the film's equilibria with its two neighbouring solids. In rev-vdW-DF2's tests of this slab with Cl, CO and an adatom, a finer k-mesh than the energies' moved an energy of adsorption by up to 0.01 eV (0.7%), a wider cell (where the site was the same) by 0.010 eV (0.5%), and more held layers by 0.11 eV (5.8%), where the percentages are of those energies' mean size.", "method": "Plane-wave PAW DFT in our DFT code. rev-vdW-DF2 made the structures and vibrations, from starts that learned potentials proposed, and r²SCAN+rVV10, optB88-vdW and RPBE are single points on those structures. optB88-vdW is close kin to rev-vdW-DF2, so their agreement shows little, and RPBE has no dispersion, so it binds large fragments too weakly. A star marks what is adsorbed. Each fragment is alone in its cell on a clean face, where a film that grows is crowded and rough. Energies are electronic, with no zero-point energy unless they say so. The slab is Mo30Si24, with its lowest 21 atoms held, in a cell of 1.01 nm² by 25 Å, with a dipole correction. Its k-mesh is 2×2 shifted for structures and 3×3 for energies, which are extrapolated from a Gaussian smearing of 0.2 eV. Each energy had a search for lower electronic states. rev-vdW-DF2's also tested for a magnet, and the other methods have spin only where it found one. Wavenumbers are with the slab held still, so by the reduced mass the stretch of a bond to one of its atoms is too low, by up to about half where that atom is much the lighter. Reactants and products are each at their lowest found, and apart, from runs that aren't among those timed here. Atoms count as bonded within 1.22 times the sum of their covalent radii plus 0.1 Å, and hollows of different stacking aren't told apart.", "search": "The learned potential PET-MAD began 18 scans and 40 guesses with the bonds half made, and refined the lowest, which it also tried at 24 other places. Another learned potential climbed from 32 copies of the lowest tops. DFT tried 4 of the lowest paths, and a lower one may exist. Moves between sites and conformers are taken to be faster than the step. One calculator jumped between all these structures, which is the likely cause of any warning on its trajectory's energy.", "known_errors": ["Against 15 barriers of small molecules on Ru, Rh, Ir and NiAl, derived from measurements (three are those of functionals that match molecular beams, one of them RPBE), the mean absolute error was 0.41 eV (46% of the mean size) in rev-vdW-DF2, 0.50 (55%) in r²SCAN+rVV10, 0.35 (39%) in optB88-vdW and 0.16 (18%) in RPBE. On average rev-vdW-DF2 put the 7 from the gas 0.56 eV (77%) too low, the 5 splittings on the surface 0.29 eV (31%) too low and the 3 recombinations 0.28 eV (22%) too high. In rev-vdW-DF2, 29 differences between them of over 0.2 eV (0.87 on average) were 58% off, and 86% had the right sign. So rev-vdW-DF2 missed our pass mark (0.2 eV and 25%, with differences under 50% off and 85% right in sign). RPBE met it. Trends between faces are barely tested. No measured case had a halogen, a precursor or a large ligand, or was on Mo or a silicide.", "A random 162 steps were searched again on PET-MAD alone, about three times as hard and from another seed. In rev-vdW-DF2 its top was over 0.1 eV lower (about 14% of a typical barrier) in 24, and that much higher in 11. Only 10 of the lower ones were converged saddles that lead to the products, and those were at most 0.5 eV lower.", "As a test of the program alone, VASP made r²SCAN+rVV10 single points on the same structures for 1099 steps of smaller fragments without spin. Its barriers differed from our DFT code's by a mean 0.004 eV (0.6% of their mean size), and by at most 0.03."], "outcome": "The top is a saddle that was converged on DFT's forces, with a negative curvature along its mode. DFT relaxations from its two sides gave the structures before and after it. Those could stop at 0.05 eV/Å, so either may be a shelf and no true minimum.", "top_above_the_reactants_eV": {"rev-vdW-DF2": 1.15, "r²SCAN+rVV10": 1.11, "optB88-vdW": 1.24, "RPBE": 1.29, "range": "0.18 eV, 15% of their mean size (0.13 eV without RPBE)"}, "reaction_energy_eV": {"rev-vdW-DF2": -0.06, "r²SCAN+rVV10": -0.15, "optB88-vdW": -0.01, "RPBE": 0.1, "range": "0.25 eV, of values near zero (0.14 eV without RPBE)", "signs": "differ, but only by RPBE's"}, "rates": {"about": "By transition-state theory, at kT/h over the highest in free energy of the top and the two sides, with no tunnelling, diffusion or count of equivalent paths. Where two fragments meet, a constant is per site, and is to be multiplied by both coverages. The adsorbate's atoms vibrate harmonically on a rigid slab, with imaginary modes and those under 50 cm⁻¹ raised to that, which understates the entropy of what is loosely bound.", "°C": [200, 300, 400], "forward": {"rev-vdW-DF2_zero_point_change_to_the_top_eV": -0.13, "rev-vdW-DF2_prefactor_over_the_top_at_300_°C_per_s": "9.6e+11", "log10_rate_constant_per_s": {"rev-vdW-DF2": [1.1, 3.0, 4.4], "r²SCAN+rVV10": [1.6, 3.4, 4.7], "optB88-vdW": [0.1, 2.2, 3.7], "RPBE": [-0.3, 1.9, 3.4], "range": [1.9, 1.5, 1.3], "range_without_RPBE": [1.5, 1.2, 1.0]}}, "backward": {"rev-vdW-DF2_zero_point_change_to_the_top_eV": -0.04, "rev-vdW-DF2_prefactor_over_the_top_at_300_°C_per_s": "7.3e+12", "log10_rate_constant_per_s": {"rev-vdW-DF2": [0.3, 2.6, 4.1], "r²SCAN+rVV10": [-0.1, 2.2, 3.8], "optB88-vdW": [-0.1, 2.2, 3.8], "RPBE": [0.6, 2.8, 4.3], "range": [0.7, 0.6, 0.5], "range_without_RPBE": [0.4, 0.4, 0.3]}}}, "in_rev-vdW-DF2": {"apart": {"CH3CHCH*": "C to 2 Mo; C to 1 Mo", "CH2CHCH*": "C to 1 Mo and 1 Si; C to 1 Mo; C to 1 Si", "H*": "H to 2 Mo"}, "along_the_path": {"before": {"eV_against_the_top_on_the_structures_mesh": -0.05, "parting_C5–H6_Å": 1.21, "bonded": "C to 2 Si; C to 1 Mo (×2); H to 1 Mo"}, "top": {"eV_against_the_top_on_the_structures_mesh": 0.0, "parting_C5–H6_Å": 1.47, "bonded": "C to 2 Si; C to 1 Mo (×2); H to 2 Mo"}, "after": {"eV_against_the_top_on_the_structures_mesh": -0.31, "parting_C5–H6_Å": 2.35, "bonded": "C to 2 Si; C to 1 Mo (×2); H to 2 Mo"}}, "at_the_top": {"bonds_to_the_slab_Å": {"C1–Si(s)": [1.89, 1.93], "C3–Mo(s)": [2.36], "C5–Mo(s)": [2.45], "H6–Mo(s)": [1.82, 2.05]}, "own_bonds_Å": {"C1–H2": 1.1, "C1–C3": 1.5, "C3–H4": 1.1, "C3–C5": 1.42, "C5–H7": 1.1, "C5–H8": 1.1}, "bader_charge_e": -1.55, "bader_charges_e": {"C1": -1.27, "H2": 0.04, "C3": -0.17, "H4": 0.03, "C5": -0.12, "H6": -0.17, "H7": 0.06, "H8": 0.05}, "work_function_eV": {"clean": 4.92, "with_it": 4.34}, "d_band_centre_of_the_bonded_atoms_when_clean_eV": -0.32, "largest_move_of_a_slab_atom_Å": 0.31, "wavenumbers_cm-1": "572i 149 205 311 357 437 475 536 626 826 835 865 944 1068 1100 1119 1227 1350 1431 1574 2952 2985 2993 3066", "structure_Å": "C1 0.00 0.00 1.41; H2 -0.40 -0.39 2.36; C3 1.27 0.81 1.44; H4 2.18 0.27 1.74; C5 1.29 2.22 1.59; H6 1.86 2.89 0.42; H7 2.13 2.66 2.15; H8 0.34 2.75 1.74; Si(s) 0.59 -1.11 -0.02; Si(s) -1.17 0.68 0.04; Mo(s) 1.36 1.61 -0.78; Mo(s) 3.16 3.51 -1.05"}}, "run_times": ["a search for a fragment's poses with the learned potential PET-MAD (62 atoms): 311 s on 16 vCPUs (AMD EPYC).", "a search for a step's saddles with the learned potential PET-MAD (62 atoms): 907 s on 16 vCPUs (AMD EPYC).", "rev-vdW-DF2 search for a saddle and its ends in our DFT code, with the learned potential PET-MAD choosing the steps, 2 runs (62 atoms): 354 to 375 s each on 16 vCPUs (AMD EPYC, Intel Xeon).", "rev-vdW-DF2 relaxation of a slab in our DFT code (54 atoms): 20 s on 16 vCPUs (AMD EPYC).", "rev-vdW-DF2 single point on a slab in our DFT code, with a search for lower electronic states, 3 runs (54 to 62 atoms): 17 to 353 s each on 16 vCPUs (AMD EPYC, Intel Xeon).", "r²SCAN+rVV10 single point on a slab in our DFT code, with a search for lower electronic states, 2 runs (54 to 62 atoms): 51 to 126 s each on 16 vCPUs (AMD EPYC).", "optB88-vdW single point on a slab in our DFT code, with a search for lower electronic states, 2 runs (54 to 62 atoms): 23 to 41 s each on 16 vCPUs (AMD EPYC, Intel Xeon).", "RPBE single point on a slab in our DFT code, with a search for lower electronic states, 2 runs (54 to 62 atoms): 41 to 57 s each on 16 vCPUs (Intel Xeon).", "searches for saddles and their ends with a learned potential, and not DFT (62 atoms): 29 s on one shared H100.", "rev-vdW-DF2 force constants of an adsorbate by finite differences in our DFT code, 2 runs (62 atoms): 317 to 524 s each on 16 vCPUs (Intel Xeon)."]}